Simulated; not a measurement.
{"material": "an amorphous solid of 50.0% As, 50.0% Se by atoms", "nominal_atomic_percent": {"As": 50.0, "Se": 50.0}, "how_its_cells_were_made": "A learned potential (a NEP) cooled 6 melts of about 100 atoms (starting temperature 1200 K) at 0.7 K/ps, under 0.3 GPa, and another, PET-MAD, annealed them. VASP, in r²SCAN+rVV10 without spin, then relaxed each glass's atoms and volume at 0 K. The melts were cooled under a load, which was chosen to bring six trial glasses near their measured densities. So fast a quench leaves more disorder than a real glass has, and the composition may really crystallise or unmix.", "cells": 6, "density": {"method": "The volume that VASP's r²SCAN+rVV10 gave after the learned potential's quench.", "known_error": "It was about 4% under the measured density in 32 chalcogenide glasses and films.", "g_per_cm3": 4.46}, "thermal_conductivity": {"method": "Calculated by the harmonic theory of Allen and Feldman, in r²SCAN+rVV10 without spin, by our plane-wave PAW DFT code. That relaxed each cell's atoms again at its volume, to 0.003 eV/Å, and found its force constants by perturbation theory, at 300 eV and Γ. They were interpolated to 4×4×4 wavevectors, with the long-ranged forces of the Born charges. Those forces are left out in cells 2 and 4, and the levels there are smeared by 0.05 eV. A mode's diffusivity sums its couplings to the others by the heat flux, and we gave that sum's delta function a Gaussian's standard deviation of 0.39 to 0.4 meV, which is four spacings of the lower half of the modes. The modes have Bose–Einstein statistics, and the structure is frozen at every temperature. Anharmonicity, the long free paths of sound waves, any electrons' heat and a film's interfaces are left out.", "known_error": "It usually reads low, and it failed its check on changes. For about 35 chalcogenide glasses and films at room temperature, it gave a median of about 0.75 of the measured value, and 0.6 to 1.15 for eight in ten. Most bulk selenides read about 0.7, as did Ge₂Sb₂Te₅, the best-measured film, while one laboratory's films and two Te-rich glasses mostly read high. It followed the changes among bulk Ge–Ga–Se glasses, but among like tellurides it did worse than assuming none. Other temperatures are unchecked, and many such glasses soften or crystallise below 600 K.", "numerical_tests": "In tests on about ten chalcogenide cells, another k-point moved the value at 300 K by up to 4%, and the recommended 500 eV by about 1% at most. Leaving out the Born charges' forces lowered it by 2 to 6%. VASP's force constants, with our own sum, gave 7% more in one cell. Twice the atoms moved GeSe₂'s by −1 ± 3%.", "cautions": ["Some of these results are doubtful; see the notes after them."], "at_300_k_w_per_m_k": 0.149, "its_standard_error_over_the_cells": 0.004, "by_cell_at_300_k_w_per_m_k": {"1": 0.145, "2": 0.155, "3": 0.156, "4": 0.162, "5": 0.141, "6": 0.136}, "thermal_diffusivity_at_300_k_mm2_per_s": 0.109, "by_temperature_w_per_m_k": {"100 K": 0.133, "150 K": 0.142, "200 K": 0.146, "250 K": 0.148, "300 K": 0.149, "400 K": 0.15, "500 K": 0.151, "600 K": 0.151}, "notes_on_the_results": {"cautions": ["In cell 4, some interpolated modes away from Γ are imaginary, and are left out.", "Cell 2: Its response to a field was very uneven, or off by over 10% by the program's estimate, so it was run again without the field."]}}, "minimum_thermal_conductivity": {"method": "Cahill and Pohl's formula, for comparison, with the speeds of sound from Voigt's averages of VASP's r²SCAN+rVV10 elastic constants. For those a learned potential proposed how the ions follow a strain.", "known_error": "It reads high. For about 35 chalcogenides, the value at 300 K was a median 1.3 times the measured one, and 1.1 to 2.1 for eight in ten. Such cells' Young's moduli average about 14% under the measured ones, so the speeds are probably a little low.", "longitudinal_and_transverse_speeds_km_per_s": [2.27, 1.21], "at_300_k_w_per_m_k": 0.28, "at_high_temperature_w_per_m_k": 0.28}, "thermodynamics": {"method": "Our harmonic sums over the same r²SCAN+rVV10 modes of our DFT code, at constant volume.", "known_error": "They weren't checked against measurements. They leave out anharmonicity, expansion, the glass transition and the configurational entropy.", "heat_capacity_j_per_g_k": {"100 K": 0.225, "150 K": 0.269, "200 K": 0.29, "250 K": 0.301, "300 K": 0.308, "400 K": 0.315, "500 K": 0.318, "600 K": 0.32}, "vibrational_entropy_at_300_k_j_per_k_and_mole_of_atoms": 41.4, "zero_point_energy_mev_per_atom": 26.5}, "vibrations": {"method": "Our sums over the same harmonic r²SCAN+rVV10 modes and Allen–Feldman diffusivities of our DFT code, with the cells pooled. A participation ratio is 1 where all atoms share a mode's energy equally.", "known_error": "They weren't checked against measurements. In four cells of various glasses, VASP's wavenumbers agreed within about 5 cm⁻¹ (root mean square). So small a cell describes the lowest band poorly, and overstates a localised mode's participation ratio.", "columns": ["per cent of the modes", "their mean diffusivity in mm²/s", "per cent of the conductivity at 300 K", "their mean participation ratio at Γ", "per cent of the infrared intensity at Γ, by the Born charges of cells 1, 3, 5 and 6"], "by_wavenumber_per_cm": {"0 to 20": [2.8, 0.43, 11.8, 0.39, 0.1], "20 to 40": [9.0, 0.281, 24.6, 0.48, 0.7], "40 to 60": [10.4, 0.2, 20.2, 0.47, 1.5], "60 to 80": [10.4, 0.142, 14.1, 0.45, 2.4], "80 to 100": [9.3, 0.109, 9.7, 0.42, 2.3], "100 to 120": [7.9, 0.078, 5.9, 0.35, 2.7], "120 to 140": [5.7, 0.042, 2.2, 0.24, 1.7], "140 to 160": [3.0, 0.016, 0.4, 0.11, 2.0], "160 to 180": [0.5, 0.003, 0.0, 0.04, 0.4], "180 to 200": [2.1, 0.016, 0.3, 0.08, 10.8], "200 to 220": [7.8, 0.033, 2.3, 0.18, 33.0], "220 to 240": [11.6, 0.036, 3.7, 0.25, 23.1], "240 to 260": [11.7, 0.031, 3.1, 0.24, 11.5], "260 to 280": [7.3, 0.027, 1.6, 0.18, 7.0], "280 to 300": [0.4, 0.006, 0.0, 0.05, 0.9]}}, "dielectric_response": {"method": "Perturbation theory in r²SCAN+rVV10 by our DFT code, on one shifted k-point, with the ions' part from the harmonic modes at Γ. One soft mode can dominate that part in a cell, so these are medians over cells 1, 3, 5 and 6.", "known_error": "These weren't checked against measurements, and defect levels in a quenched cell's gap can inflate them. In 99 chalcogenide cells the electronic constant was a median 6% above that of a method in VASP, and the static one 9%. In cells 1 and 3, the program warned that the k-points may be too few for this response.", "electronic_dielectric_constant": 8.87, "static_dielectric_constant": 11.5, "mean_born_charges_e": {"As": 1.18, "Se": -1.18}}, "run_times": ["melt and quench on a learned NEP in LAMMPS, and an anneal on PET-MAD-S 1.6, 6 runs (100 atoms): 1,003 to 1,067 s each on 4 vCPUs (AMD EPYC).", "r²SCAN+rVV10 relaxation, perturbation theory with a field and Allen–Feldman sums in our DFT code, 5 runs (100 atoms): 954 to 1,094 s each on 16 vCPUs (AMD EPYC).", "r²SCAN+rVV10 relaxation, perturbation theory and Allen–Feldman sums in our DFT code, 2 runs (100 atoms): 848 to 931 s each on 16 vCPUs (AMD EPYC)."]}